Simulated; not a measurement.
{"formula": "MnCr2IrO8", "space_group": "Cmmm", "property": "orbital make-up of the electronic states", "method": {"name": "r²SCAN+U (U = 1.7 eV on Mn and 1 eV on Cr), with Löwdin's projections of the states", "program": "our DFT code", "known_error": "In our tests on eleven compounds of Cr to Ni, VASP's U, which acts on other orbitals than our DFT code's, gave the d states 1 to 9 points more of the valence edge, in one made the lowest empty state another band's, and moved the d states' centre up by up to 0.4 eV and the anion's p down by up to 0.6 in the five where those were compared, while another choice of orbitals often changes a share by 10 to 60% of itself."}, "notes": ["Our DFT code projects the states on free atoms' orbitals, made orthogonal by Löwdin's method, and our own script averages over energy, so counts and shares are approximate.", "A shell's centre is the mean energy of the middle 80% of its filled states, over all its element's atoms, and its marks are the means around their 10% and 90% points. Its count includes its share of the bonds, so a formally empty shell has one too.", "What a shell has below the lowest energy that is counted, as in the 2s bands of N, O and F, is left out, so its count can be short.", "Energies are from the Fermi level, and states are counted down to −12 eV. A shell may have gaps between its marks, so its centre is a mean and needn't be a level. Weight in a distant band can pull a mark far out, and the centre too.", "The U lowers the filled states of the shell that it acts on and raises the empty ones, so these figures depend on its size.", "Densities of states are of both spins, and are converged to about 5%, except beside narrow peaks and in dips. Those at the Fermi level are averaged over about 0.1 eV, so beside a steep edge they take in its tail.", "The rest of the states lies in shells that aren't named, such as most elements' outer s, or in no orbital, as between the atoms. Most metals' empty p shells aren't projected on, so their neighbours' counts and shares take in part of that weight.", "These states are calculated without spin–orbit coupling, which would split Ir 5d.", "The remaining notes are on the crystal's structure and ground state.", "The magnetic orders were compared without spin–orbit coupling, which is strong on Ir, and can change which is lowest.", "r²SCAN+U can choose the wrong magnetic order, or give one to a crystal that really has none."], "caution": "The crystal's structure or ground state is in some doubt; see the notes after the results.", "values": {"filled_shells": {"Mn 3d": {"electrons_per_atom": 4.7, "centre_eV": -4.9, "lower_mark_eV": -6.9, "upper_mark_eV": -2.3}, "Cr 3d": {"electrons_per_atom": 4.0, "centre_eV": -3.08, "lower_mark_eV": -6.4, "upper_mark_eV": -0.6}, "Ir 5d": {"electrons_per_atom": 6.4, "centre_eV": -3.96, "lower_mark_eV": -7.3, "upper_mark_eV": -0.5}, "O 2p": {"electrons_per_atom": 4.9, "centre_eV": -4.07, "lower_mark_eV": -6.9, "upper_mark_eV": -1.3}}, "states_at_the_fermi_level_per_eV_per_atom": 0.25, "mean_states_per_eV_per_atom_in_ranges_from_the_fermi_level": {"−1.5 to 0 eV": 0.54, "−0.3 to 0 eV": 0.38, "0 to 0.3 eV": 0.2, "0 to 1.5 eV": 0.21}, "shares_at_the_fermi_level_percent": {"O 2p": 50, "Cr 3d": 34, "Ir 5d": 11, "Mn 3d": 2, "the rest": 3}, "states_at_the_fermi_level_per_eV_per_atom_of_its_element": {"Mn 3d": 0.064, "Cr 3d": 0.5, "Ir 5d": 0.33, "O 2p": 0.19}}, "structure": {"cell": {"a": 6.286, "b": 6.317, "c": 5.942}, "sites": [["Mn", "2a", 0, 0, 0], ["Cr", "4l", 0, 0.5, 0.2454], ["Ir", "2d", 0, 0, 0.5], ["O", "4g", 0.3035, 0, 0], ["O", "4h", 0.3072, 0, 0.5], ["O", "8n", 0, 0.1948, 0.2434]], "relaxed_in": "r²SCAN+U (U = 1.7 eV on Mn and 1 eV on Cr)", "starting_structure": "a calculated one from the Alexandria database"}, "ground_state": {"method": "r²SCAN+U", "program": "our DFT code", "energy_above_hull_meV_per_atom": 5, "magnetic_order": "ferrimagnetic", "kind_of_order_is_decided_in_this_method": false}, "notes_on_the_results": {"notes": ["Within 1.5 eV of the Fermi level the density of states, per eV and atom and averaged over about 0.1 eV, is highest (0.68) at −1.00 eV. Within 1.5 eV of the Fermi level it is lowest (0.10) at +0.55 eV.", "The remaining notes are on the crystal's structure and ground state.", "The magnetic order is undecided, since the lowest states are too close to rank with confidence.", "The electrons with a U may settle in several states, and this is the lowest that a search found in this cell.", "The crystal comes out as a metal with its U, which suits insulators: a U favours moments, and an order of charges or orbitals that would open a gap can be missed."]}, "run_times": {"this_property": ["Our DFT code, r²SCAN+U single point with density of states (12 atoms, 384 k-points, 2,475-point k-mesh for the density of states, spin-polarised): 53 s on 16 vCPUs (AMD EPYC)."]}}